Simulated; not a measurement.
{"formula": "W4PCl11", "space_group": "P1", "property": "electric field gradients and quadrupole couplings", "method": {"name": "r²SCAN+U+rVV10 (U = 3 eV on W)", "program": "dft", "known_error": "In our tests on 74 crystals, none a known magnet or with a U, 83 quadrupole couplings lay typically 10% from the measured ones, but small ones can be far off, and in four salts with nearly degenerate d orbitals Fe's Mössbauer splittings were mostly 1.6 to 3 times too large."}, "notes": ["The gradients are for atoms at rest. Vzz is the tensor's principal value of largest size. A coupling is the size of eQVzz/h, for the isotope's tabulated quadrupole moment Q (Stone, IAEA, INDC(NDS)-0833, 2021). A site's number counts its element's sites in the structure's order.", "Spin–orbit coupling is left out, which can move the gradients at and beside W. In our tests it moved some heavy elements' by next to nothing, and Bi's in Bi₂Se₃ by over half.", "The gradients are those of the magnetic state, whose order, uneven filling of the orbitals or slight distortion can give a site a gradient or an asymmetry that the structure's symmetry forbids. Where it makes a site's atoms differ, the largest is given. An NQR line leaves out the hyperfine field of that order, which would split it.", "The remaining notes are on the crystal's structure and ground state.", "The magnetic orders were compared without spin–orbit coupling, which is strong on W, and can change which is lowest.", "r²SCAN+U+rVV10 can choose the wrong magnetic order, or give one to a crystal that really has none.", "With a U, an order of the d orbitals can distort a crystal far more than it really does."], "caution": "Some of these results are doubtful; see the notes after them.", "structure": {"cell": {"a": 8.303, "b": 8.381, "c": 11.746, "alpha": 85.38, "beta": 85.39, "gamma": 78.63}, "sites": [["W", "1a", 0, 0, 0], ["W", "1a", 0.0026, 0.9951, 0.7504], ["W", "1a", 0.2446, 0.9053, 0.2444], ["W", "1a", 0.2574, 0.8904, 0.4873], ["W", "1a", 0.5747, 0.5735, 0.4886], ["W", "1a", 0.5844, 0.5601, 0.2455], ["W", "1a", 0.6728, 0.3253, 0.7499], ["W", "1a", 0.6778, 0.321, 0.0007], ["P", "1a", 0.3234, 0.653, 0.3714], ["P", "1a", 0.9246, 0.2457, 0.8618], ["Cl", "1a", 0.011, 0.9929, 0.3808], ["Cl", "1a", 0.0834, 0.7594, 0.1354], ["Cl", "1a", 0.0838, 0.4039, 0.8457], ["Cl", "1a", 0.089, 0.7542, 0.6321], ["Cl", "1a", 0.1668, 0.1433, 0.1053], ["Cl", "1a", 0.1692, 0.1322, 0.6062], ["Cl", "1a", 0.1725, 0.4861, 0.3891], ["Cl", "1a", 0.2394, 0.8994, 0.8683], ["Cl", "1a", 0.3993, 0.0607, 0.3495], ["Cl", "1a", 0.4288, 0.4127, 0.6321], ["Cl", "1a", 0.4349, 0.4031, 0.1369], ["Cl", "1a", 0.4904, 0.8056, 0.1174], ["Cl", "1a", 0.4983, 0.8144, 0.602], ["Cl", "1a", 0.5157, 0.1742, 0.8933], ["Cl", "1a", 0.5777, 0.5589, 0.8691], ["Cl", "1a", 0.6778, 0.3284, 0.3809], ["Cl", "1a", 0.7426, 0.7159, 0.3486], ["Cl", "1a", 0.7587, 0.0831, 0.6368], ["Cl", "1a", 0.7606, 0.0829, 0.1347], ["Cl", "1a", 0.8162, 0.4891, 0.6074], ["Cl", "1a", 0.824, 0.4846, 0.1064], ["Cl", "1a", 0.8504, 0.8391, 0.8939]], "relaxed_in": "r²SCAN+U+rVV10 (U = 3 eV on W)", "starting_structure": "a calculated one from the Materials Project"}, "values": {"sites": {"W1": {"Vzz_1e21_V_per_m2": 7.45, "asymmetry": 0.79}, "W2": {"Vzz_1e21_V_per_m2": 7.25, "asymmetry": 0.73}, "W3": {"Vzz_1e21_V_per_m2": 7.79, "asymmetry": 0.87}, "W4": {"Vzz_1e21_V_per_m2": 13.8, "asymmetry": 0.39}, "W5": {"Vzz_1e21_V_per_m2": 6.34, "asymmetry": 0.99}, "W6": {"Vzz_1e21_V_per_m2": 6.49, "asymmetry": 0.42}, "W7": {"Vzz_1e21_V_per_m2": 7.21, "asymmetry": 0.61}, "W8": {"Vzz_1e21_V_per_m2": 7.36, "asymmetry": 0.77}, "P1": {"Vzz_1e21_V_per_m2": 13.5, "asymmetry": 0.14}, "P2": {"Vzz_1e21_V_per_m2": 14.8, "asymmetry": 0.08}, "Cl1": {"Vzz_1e21_V_per_m2": -13.5, "asymmetry": 0.31, "Vzz_axis": "at 89° to its shortest bond (to W)", "isotope": "35Cl", "quadrupole_coupling_size_MHz": 26.6, "highest_NQR_line_MHz": 13.5}, "Cl2": {"Vzz_1e21_V_per_m2": -12.9, "asymmetry": 0.33, "Vzz_axis": "at 90° to its shortest bond (to W)", "isotope": "35Cl", "quadrupole_coupling_size_MHz": 25.6, "highest_NQR_line_MHz": 13.0}, "Cl3": {"Vzz_1e21_V_per_m2": 31.8, "asymmetry": 0.01, "Vzz_axis": "towards a neighbouring P", "isotope": "35Cl", "quadrupole_coupling_size_MHz": 62.9, "highest_NQR_line_MHz": 31.5}, "Cl4": {"Vzz_1e21_V_per_m2": -12.6, "asymmetry": 0.49, "Vzz_axis": "at 90° to its shortest bond (to W)", "isotope": "35Cl", "quadrupole_coupling_size_MHz": 24.8, "highest_NQR_line_MHz": 12.9}, "Cl5": {"Vzz_1e21_V_per_m2": -12.6, "asymmetry": 0.36, "Vzz_axis": "at 90° to its shortest bond (to W)", "isotope": "35Cl", "quadrupole_coupling_size_MHz": 24.8, "highest_NQR_line_MHz": 12.7}, "Cl6": {"Vzz_1e21_V_per_m2": -12.5, "asymmetry": 0.44, "Vzz_axis": "at 90° to its shortest bond (to W)", "isotope": "35Cl", "quadrupole_coupling_size_MHz": 24.7, "highest_NQR_line_MHz": 12.7}, "Cl7": {"Vzz_1e21_V_per_m2": 30.4, "asymmetry": 0.03, "Vzz_axis": "towards a neighbouring P", "isotope": "35Cl", "quadrupole_coupling_size_MHz": 60.1, "highest_NQR_line_MHz": 30.1}, "Cl8": {"Vzz_1e21_V_per_m2": -13.8, "asymmetry": 0.28, "Vzz_axis": "at 89° to its shortest bond (to W)", "isotope": "35Cl", "quadrupole_coupling_size_MHz": 27.2, "highest_NQR_line_MHz": 13.8}, "Cl9": {"Vzz_1e21_V_per_m2": -13.2, "asymmetry": 0.25, "Vzz_axis": "at 89° to its shortest bond (to W)", "isotope": "35Cl", "quadrupole_coupling_size_MHz": 26.1, "highest_NQR_line_MHz": 13.2}, "Cl10": {"Vzz_1e21_V_per_m2": -12.8, "asymmetry": 0.42, "Vzz_axis": "at 90° to its shortest bond (to W)", "isotope": "35Cl", "quadrupole_coupling_size_MHz": 25.4, "highest_NQR_line_MHz": 13.0}, "Cl11": {"Vzz_1e21_V_per_m2": -13.0, "asymmetry": 0.33, "Vzz_axis": "at 90° to its shortest bond (to W)", "isotope": "35Cl", "quadrupole_coupling_size_MHz": 25.7, "highest_NQR_line_MHz": 13.1}, "Cl12": {"Vzz_1e21_V_per_m2": -13.2, "asymmetry": 0.34, "Vzz_axis": "at 89° to its shortest bond (to W)", "isotope": "35Cl", "quadrupole_coupling_size_MHz": 26.1, "highest_NQR_line_MHz": 13.3}, "Cl13": {"Vzz_1e21_V_per_m2": -13.5, "asymmetry": 0.06, "Vzz_axis": "at 88° to its shortest bond (to W)", "isotope": "35Cl", "quadrupole_coupling_size_MHz": 26.7, "highest_NQR_line_MHz": 13.4}, "Cl14": {"Vzz_1e21_V_per_m2": -14.0, "asymmetry": 0.28, "Vzz_axis": "at 88° to its shortest bond (to W)", "isotope": "35Cl", "quadrupole_coupling_size_MHz": 27.7, "highest_NQR_line_MHz": 14.0}, "Cl15": {"Vzz_1e21_V_per_m2": -13.8, "asymmetry": 0.25, "Vzz_axis": "at 89° to its shortest bond (to W)", "isotope": "35Cl", "quadrupole_coupling_size_MHz": 27.2, "highest_NQR_line_MHz": 13.7}, "Cl16": {"Vzz_1e21_V_per_m2": -13.9, "asymmetry": 0.35, "Vzz_axis": "at 89° to its shortest bond (to W)", "isotope": "35Cl", "quadrupole_coupling_size_MHz": 27.5, "highest_NQR_line_MHz": 14.0}, "Cl17": {"Vzz_1e21_V_per_m2": -14.1, "asymmetry": 0.38, "Vzz_axis": "at 88° to its shortest bond (to W)", "isotope": "35Cl", "quadrupole_coupling_size_MHz": 27.8, "highest_NQR_line_MHz": 14.3}, "Cl18": {"Vzz_1e21_V_per_m2": -13.1, "asymmetry": 0.22, "Vzz_axis": "at 89° to its shortest bond (to W)", "isotope": "35Cl", "quadrupole_coupling_size_MHz": 25.9, "highest_NQR_line_MHz": 13.0}, "Cl19": {"Vzz_1e21_V_per_m2": -13.3, "asymmetry": 0.08, "Vzz_axis": "at 89° to its shortest bond (to W)", "isotope": "35Cl", "quadrupole_coupling_size_MHz": 26.3, "highest_NQR_line_MHz": 13.2}, "Cl20": {"Vzz_1e21_V_per_m2": -13.1, "asymmetry": 0.37, "Vzz_axis": "at 90° to its shortest bond (to W)", "isotope": "35Cl", "quadrupole_coupling_size_MHz": 25.8, "highest_NQR_line_MHz": 13.2}, "Cl21": {"Vzz_1e21_V_per_m2": -12.9, "asymmetry": 0.33, "Vzz_axis": "at 90° to its shortest bond (to W)", "isotope": "35Cl", "quadrupole_coupling_size_MHz": 25.5, "highest_NQR_line_MHz": 13.0}, "Cl22": {"Vzz_1e21_V_per_m2": -14.0, "asymmetry": 0.3, "Vzz_axis": "at 88° to its shortest bond (to W)", "isotope": "35Cl", "quadrupole_coupling_size_MHz": 27.7, "highest_NQR_line_MHz": 14.1}}}, "ground_state": {"method": "r²SCAN+U+rVV10", "program": "dft", "energy_above_hull_meV_per_atom": 94, "magnetic_order": "antiferromagnetic"}, "notes_on_the_results": {"notes": ["By Löwdin's projections, Cl17's p orbital along the axis of Vzz holds 1.94 electrons, and the two across it 1.71 each on average; Cl3's p orbital along the axis of Vzz holds 1.37 electrons, and the two across it 1.94 each on average; Cl7's p orbital along the axis of Vzz holds 1.39 electrons, and the two across it 1.93 each on average. These counts move charge from anions to cations, so they compare only between sites with like neighbours, and to about 0.03 electron. In our tests such counts followed large changes of a gradient, but not always those of about 10%.", "We haven't compared a gradient at W1, W2, W3, W4, W5, W6, W7 and W8 with measurement, so the known error doesn't cover it.", "Where the asymmetry is near 1, Vzz's sign and axis say little.", "The remaining notes are on the crystal's structure and ground state.", "The crystal's structure is within 0.1 Å of space group Cm.", "The crystal's relaxation began in space group C2/m with 32 atoms in the primitive cell, and didn't keep that symmetry.", "Another structure of this formula, one from the Materials Project in space group Cmcm, lies 16 meV per atom below the crystal.", "Another structure of this formula, one from the Materials Project in space group C2/m, lies 14 meV per atom below the crystal.", "The lowest calculated mixture of competing phases rests on the fitted energy of W, with which that metal's compounds are usually off by 0.1 eV for each of its atoms, and seldom by over 0.3. Alloys and other metal-rich compounds of W are left out in r²SCAN+U+rVV10, and one of them might lower the mixture.", "The electrons with a U may settle in several states, and this is the lowest that a search found in this cell.", "A U works against bonds between atoms of Mo or W, and favours moments in their place. In this crystal, atoms of Mo or W have moments, and their polyhedra share edges or faces. Not all such neighbours really bond. But if these do, their moments, their couplings and the gap may be false, and a form with shorter bonds may be more stable.", "The gap in r²SCAN+U+rVV10 may be too narrow, but a U on Mo or W can also open a gap in a crystal that is really a metal."]}, "run_times": {"this_property": ["r²SCAN+U+rVV10 single point with electric field gradients (64 atoms, 32 k-points, spin-polarised): 14 min on 16 vCPUs (AMD EPYC).", "r²SCAN+U+rVV10 single point (64 atoms, 32 k-points, spin-polarised): 5.5 min on 32 vCPUs (AMD EPYC).", "Together these used 6.7 vCPU-hours."]}}